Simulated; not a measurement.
{"formula": "Sc4PtGe3", "space_group": "Pmm2", "property": "Bader charges", "method": {"name": "r²SCAN, with Bader's analysis of the density", "program": "our DFT code", "known_error": "In our tests on over 100 crystals, our DFT code's and VASP's mean charges of an element differed by 0.01 e in the median, and by about 0.3 e at most, in perchlorates, where our DFT code's match a calculation with all the electrons."}, "notes": ["Sites are numbered by element in the order of the structure's list, and are given only where an element's atoms differ by 0.05 e or more.", "A Bader charge is not an oxidation state: in a salt it's usually smaller, and in an alloy it also counts how the atoms share the space.", "Our own script averages the atoms' charges, and gives any maximum of the density on a bond between two like atoms of a non-metal or metalloid to those atoms.", "Electrons between the atoms, as in an electride, count as an atom's unless the density has a maximum there.", "The values leave out spin–orbit coupling."], "structure": {"cell": {"a": 3.901, "b": 3.867, "c": 10.163}, "sites": [["Sc", "1a", 0, 0, 0], ["Sc", "1b", 0, 0.5, 0.2809], ["Sc", "1c", 0.5, 0, 0.5086], ["Sc", "1d", 0.5, 0.5, 0.7811], ["Pt", "1a", 0, 0, 0.7323], ["Ge", "1b", 0, 0.5, 0.5535], ["Ge", "1c", 0.5, 0, 0.233], ["Ge", "1d", 0.5, 0.5, 0.0598]], "relaxed_in": "r²SCAN", "starting_structure": "a calculated one from the Alexandria database"}, "values": {"mean_charges_e": {"Sc": 1.55, "Pt": -1.99, "Ge": -1.41}, "charges_of_unlike_sites_e": {"Sc1": 1.54, "Sc2": 1.49, "Sc3": 1.53, "Sc4": 1.64}, "mean_basin_volumes_Å3": {"Sc": 11.6, "Pt": 29.1, "Ge": 25.9}}, "ground_state": {"method": "r²SCAN", "program": "our DFT code", "energy_above_hull_meV_per_atom": 37, "magnetic_order": "none"}, "run_times": {"this_property": ["Our DFT code, r²SCAN single point with Bader charges (8 atoms, 616 k-points): 47 s on 4 vCPUs (AMD EPYC)."]}}